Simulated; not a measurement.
{"formula": "Sc8CoGa2", "space_group": "C2/m", "property": "altermagnetism and spin splitting", "method": {"name": "r²SCAN", "program": "dft", "known_error": "Its classing of a given order agreed with a second analysis for all 137 antiferromagnets in our tests, so it is as sure as the calculated order and structure."}, "notes": ["The remaining notes are on the crystal's structure and ground state.", "r²SCAN puts the magnetic metals Cr, Fe and Co too low in energy beside many of their compounds, so one that has been made can seem unstable, most of all where that element is among its competing phases.", "r²SCAN can give a metal moments that are too large, or that the real one lacks, and can choose the wrong order."], "caution": "The crystal's structure or ground state is in some doubt; see the notes after the results.", "structure": {"cell": {"a": 16.616, "b": 4.752, "c": 12.399, "beta": 110.92}, "sites": [["Sc", "4i", 0.0904, 0, 0.9617], ["Sc", "4i", 0.0927, 0, 0.4762], ["Sc", "4i", 0.1418, 0, 0.2232], ["Sc", "4i", 0.1624, 0, 0.7406], ["Sc", "4i", 0.2916, 0, 0.0953], ["Sc", "4i", 0.3017, 0, 0.6041], ["Sc", "4i", 0.4757, 0, 0.3577], ["Sc", "4i", 0.4896, 0, 0.8566], ["Co", "4i", 0.0036, 0, 0.741], ["Ga", "4i", 0.3142, 0, 0.3841], ["Ga", "4i", 0.3351, 0, 0.9002]], "relaxed_in": "r²SCAN", "starting_structure": "a calculated one from the Alexandria database"}, "values": {"is_altermagnet": false, "largest_spin_moment_within_a_sphere_μB": 1.23}, "ground_state": {"method": "r²SCAN", "program": "dft", "energy_above_hull_meV_per_atom": 77, "magnetic_order": "antiferromagnetic"}, "notes_on_the_results": {"notes": ["In the calculated order, spins are parallel out to 5.93 Å, and opposed in all of the Co–Co pairs at 6.47 Å and in none at 7.60 Å. The real crystal's pattern can be another.", "It isn't an altermagnet, since a translation takes one spin's atoms to the other's, which makes the two spins' bands the same at every k-point. None of the orders that were searched is one.", "The remaining notes are on the crystal's structure and ground state.", "The crystal's relaxation began in space group C2/m with 11 atoms in the primitive cell, and didn't keep that symmetry.", "Against the structure on which the magnetic orders were first compared, the lowest one's relaxation strains the crystal by up to 1.1% and shifts atoms by up to 0.17 Å."]}}